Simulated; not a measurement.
{"formula": "Pt2B", "space_group": "Pnnm", "property": "surface energy and work function", "of": {"face": "(1 1 0)", "termination": "Pt, with Pt at 1.12 Å and 2 B at 1.39 Å beneath it as cut"}, "method": {"name": "r²SCAN on a slab", "program": "dft", "known_error": "In our r²SCAN tests, work functions were 0.2 eV too low on average and up to 0.7 (37 faces of 16 crystals), and five elements' mean surface energies within 21% of measurement; compounds' are untested."}, "notes": ["The surface stress is rough: in our test on one face of a metal, it went from 0.8 to 1.9 N/m with the mesh and the thickness.", "The cut breaks 25.9 Pt–Pt (2.84 to 2.85 Å) and 8.6 Pt–B (2.18 Å) bonds per nm², for the two new faces together.", "The slab is bare and stoichiometric. A learned potential (PET-OMat) chose its cut and starting positions, from which r²SCAN relaxed it. A reconstruction may have been missed, and no other thickness was tried.", "The values leave out spin–orbit coupling."], "structure": {"cell": {"a": 4.25, "b": 5.631, "c": 3.282}, "sites": [["Pt", "4g", 0.2538, 0.3355, 0], ["B", "2a", 0, 0, 0]], "relaxed_in": "r²SCAN", "starting_structure": "a calculated one from the Alexandria database", "slab": {"atoms": 30, "thickness_A": 17.0, "surface_cell": {"a": 3.28, "b": 7.05, "gamma": 90.0}}}, "values": {"surface_energy_J_per_m2": 1.57, "work_function_eV": 5.0, "tensile_surface_stress_averaged_over_directions_N_per_m": 2.6, "outer_atoms_move_out_from_slab_middle_A": {"Pt": -0.19}}, "ground_state": {"method": "r²SCAN", "program": "dft", "energy_above_hull_meV_per_atom": 0, "magnetic_order": "none"}, "run_times": {"this_property": ["The learned potential PET-OMat, first guess at the structure, which DFT may not use (6 atoms): 11 s on 4 vCPUs (AMD EPYC).", "The learned potential PET-OMat, screening and relaxations of candidate slabs, 3 runs (at most 112 atoms): from 42 s (1 face) to 4.0 min (14 faces) on 16 vCPUs, summing to 5.7 min.", "r²SCAN relaxation in a fixed cell, 4 runs (cell with vacuum): from 19 s (18 atoms, 99 k-points, 5 steps) to 51 s (30 atoms, 66 k-points, 6 steps) on 16 vCPUs (AMD EPYC), summing to 2.5 min.", "r²SCAN single point, 8 runs: from 9 s (6 atoms, 2,652 k-points) to 51 s (48 atoms, 81 k-points, cell with vacuum) on 16 vCPUs (AMD EPYC), summing to 3.2 min.", "Together these used 3.1 vCPU-hours.", "These runs were for 4 cuts of its faces together."]}}